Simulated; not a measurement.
{"formula": "Hf3MnAl3Ge2", "space_group": "P-62m", "property": "magnetic ground state among collinear orders", "method": {"name": "r²SCAN", "program": "dft", "known_error": "On metals of V to Ni other than oxides and halides in our tests, it told rightly whether a magnet has a net moment or is an antiferromagnet in 82 of 96, made strong magnets' net moments 14% too large on average, and gave moments to 13 of 22 that have no magnetic order. Its competing phases and elements may have used any of our builds. Put on one zero, their energies agreed within 0.13 meV per atom in nine of ten, but about one magnetic run in fifty ended in another state."}, "notes": ["The moments are spins alone, and a site's is that within a sphere whose radius is about 0.4 of its atom's shortest bond.", "The values with spin–orbit coupling rest on a further run, with no atom moved and the spins started along c. All the others leave it out.", "Plain r²SCAN's moments in the antiferromagnetic metals that we tested were about right where the measured ones are large, but 1 to 2 μB too high where those are about 2 μB or less. Plain r²SCAN also gives moments, small or large, to many metals that have no magnetic order."], "values": {"magnetic_order": "antiferromagnetic", "kind_of_order_is_decided_in_this_method": false, "net_moment_μB_per_formula_unit": 0.0, "site_moments_μB": {"Hf": [0.06, -0.06], "Mn": [0.91, -0.91]}, "with_spin_orbit": {"sizes_of_spin_moments_μB": {"Mn": 0.93}}, "without_it_on_the_same_k_points": {"sizes_of_spin_moments_μB": {"Mn": 0.93}}}, "structure": {"cell": {"a": 6.6, "c": 3.973}, "sites": [["Hf", "3f", 0.399, 0, 0], ["Mn", "1a", 0, 0, 0], ["Al", "3g", 0.7691, 0, 0.5], ["Ge", "2d", "1/3", "2/3", 0.5]], "relaxed_in": "r²SCAN", "starting_structure": "a calculated one from the Alexandria database"}, "ground_state": {"method": "r²SCAN", "program": "dft", "energy_above_hull_meV_per_atom": 60}, "notes_on_the_results": {"notes": ["The magnetic order is undecided, since the lowest states are too close to rank with confidence. The values are for one of them. Spins are opposed in all of the Mn–Mn pairs at 3.97 Å. The spins form alternating (101) layers, 3.3 Å apart.", "This is the lowest state found from seven collinear starts. With the two compared states relaxed and with the full k-points, this state lies 2.8 meV per Mn below the state without moments."]}}